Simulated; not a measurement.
{"formula": "Mg5Rh2Ir", "space_group": "I4/mmm", "property": "Bader charges", "method": {"name": "r²SCAN, with Bader's analysis of the density", "program": "our DFT code", "known_error": "In our tests on over 100 crystals, our DFT code's and VASP's mean charges of an element differed by 0.01 e in the median, and by about 0.3 e at most, in perchlorates, where our DFT code's match a calculation with all the electrons."}, "notes": ["Sites are numbered by element in the order of the structure's list, and are given only where an element's atoms differ by 0.05 e or more.", "A Bader charge is not an oxidation state: in a salt it's usually smaller, and in an alloy it also counts how the atoms share the space.", "Our own script averages the atoms' charges, and gives any maximum of the density on a bond between two like atoms of a non-metal or metalloid to those atoms.", "Electrons between the atoms, as in an electride, count as an atom's unless the density has a maximum there.", "The values leave out spin–orbit coupling."], "values": {"mean_charges_e": {"Mg": 1.52, "Rh": -2.3, "Ir": -2.99}, "charges_of_unlike_sites_e": {"Mg1": 1.37, "Mg2": 1.56}, "mean_basin_volumes_Å3": {"Mg": 5.8, "Rh": 30.6, "Ir": 35.1}}, "structure": {"cell": {"a": 6.326, "c": 6.256}, "sites": [["Mg", "2a", 0, 0, 0], ["Mg", "8f", 0.25, 0.25, 0.25], ["Rh", "4c", 0, 0.5, 0], ["Ir", "2b", 0, 0, 0.5]], "relaxed_in": "r²SCAN", "starting_structure": "a calculated one from the Alexandria database"}, "ground_state": {"method": "r²SCAN", "program": "our DFT code", "energy_above_hull_meV_per_atom": 59, "magnetic_order": "none"}, "run_times": {"this_property": ["Our DFT code, r²SCAN single point with Bader charges (8 atoms, 9×9×9 k-mesh): 14 s on 4 vCPUs (AMD EPYC)."]}}